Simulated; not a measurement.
{"formula": "Y2Pd2B2CN", "space_group": "P4mm", "property": "optical response and colour of a metal", "method": {"name": "r²SCAN", "program": "dft", "known_error": "In our tests on 21 metals, its reflectance near 633 nm missed the measured one by 4 percentage points in the median, but by 19 to 28 in copper, TiN and AuAl₂, and in an earlier test by 38 in VN."}, "notes": ["The spectrum is that of independent particles, without local fields or spin–orbit coupling. The free electrons' damping isn't calculated, but taken as 0.1 eV. The transitions between bands are smeared by 0.1 eV, and their lifetimes, which would smooth peaks and dips, are left out.", "A reflectance is a flat surface's at normal incidence, and the colour is that of its mirror reflection in daylight. They and ε are means over polarisations. The film is free-standing and has that mean ε, and the sunlight is AM1.5G. The sphere is far smaller than the wavelength, and a value for a range is a mean over photon energy. The dip is the lowest clear local minimum from 390 to 750 nm, and its place is only rough.", "The lowest plasmon is taken as the first energy at which ε₁ rises through zero with an ε₂ under 2, or under 5 if that zero is sharp. The strongest peak of energy loss can lie far higher. Over 8 eV ε₁ often grazes zero, so the plasmon can be many eV wide, and another zero could have counted. Its energy hasn't been tested against measurement."], "values": {"unscreened_plasma_energy_of_free_electrons_eV": 4.71, "least_unscreened_plasma_energy_over_polarisations_eV": 4.45, "polarisation_of_plasmon_and_onset": "along c", "lowest_plasmon_eV": 13.2, "interband_onset_eV": null, "reflectance_percent": {"450 nm": 36, "550 nm": 33, "633 nm": 33, "650 nm": 33}, "permittivity_at_633_nm": {"ε1": 4.8, "ε2": 9.1}, "dip_in_reflectance": {"wavelength_nm": 720, "reflectance_percent": 31}, "interband_ε2": {"0.5 eV": 15, "0.75 eV": 11, "1 eV": 7.9, "1.25 eV": 6.0, "1.5 eV": 5.8, "2 eV": 8.9, "3 eV": 9.9, "5 eV": 5.3}, "colour_CIELAB": {"L*": 64, "a*": 1, "b*": -3, "C*": 3}, "sunlight_absorbed_by_an_opaque_piece_percent": 54, "daylight_through_a_10_nm_film_percent": 43, "width_of_hyperbolic_range_eV": 0.0, "absorption_of_a_small_sphere_in_water_um2_per_um3": {"400 to 700 nm": 16, "700 to 1350 nm": 15}, "mean_interband_ε2_from_800_to_2500_nm": 8.7}, "structure": {"cell": {"a": 3.713, "c": 7.7}, "sites": [["Y", "1a", 0, 0, 0], ["Y", "1b", 0.5, 0.5, 0.3202], ["Pd", "2c", 0.5, 0, 0.6673], ["B", "1a", 0, 0, 0.4952], ["B", "1b", 0.5, 0.5, 0.8332], ["C", "1a", 0, 0, 0.3041], ["N", "1b", 0.5, 0.5, 0.0169]], "relaxed_in": "r²SCAN", "starting_structure": "a calculated one from the Open Quantum Materials Database"}, "ground_state": {"method": "r²SCAN", "program": "dft", "energy_above_hull_meV_per_atom": 73, "magnetic_order": "none"}, "notes_on_the_results": {"notes": ["The free electrons' plasma energy is 4.71 eV (4.5 across c and 5.2 along c). The plasmon is given for light polarised along c, where the crystal conducts best. That polarisation's ε₁ first rises through zero at 1.26 eV, but with an ε₂ of 6.2 that is too damped to count as a plasmon. The lowest zero that is sharp, or has little loss, is the plasmon at 13.20 eV.", "Up to 8 eV, the mean ε₂ of the transitions between bands has a local peak of 9.9 at 3.0 eV. For light polarised along c, the ε₂ of the transitions between bands is already over 1 at 0.3 eV, the lowest energy that is looked at, so no onset is given. A clear window, in which it stays under 1 just above the plasmon, is looked for only where the plasmon lies under 5 eV.", "At 633 nm, by axis, ε is 2.7 + 6.0i across c and 9.0 + 15i along c. Depending on the polarisation, it reflects 28% across c and 44% along c, a contrast of 16 points.", "Between 0.5 and 5 eV, a small sphere of it in water absorbs with its most prominent peak at 1.52 eV, where its cross-section for each volume is 21 μm² per μm³ and ε is −2.0 + 5.4i for the polarisation that absorbs most. By 5 eV that cross-section has risen further, to 57. The sphere's plasmon needs ε₁ near −3.5 and a small ε₂.", "From 3.25 eV to 4.97 eV, ε₁ is negative for one polarisation and positive for another, and that is the widest of several such stretches. But to count as hyperbolic it has to be larger in size than ε₂ in both, and no such range is 0.05 eV wide. Within that stretch it comes nearest at 4.04 eV, where ε is 2.9 + 7.1i across c and −2.7 + 7.9i along c."]}, "run_times": {"this_property": ["r²SCAN single point with independent-particle optics (8 atoms, 512 k-points, 92 bands, k·p interpolation between the k-points): 84 s on 4 vCPUs (Intel Xeon)."]}}